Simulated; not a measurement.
{"formula": "ThH2S", "space_group": "Pmmn", "property": "Bader charges", "method": {"name": "r²SCAN, with Bader's analysis of the density", "program": "our DFT code", "known_error": "In our tests on over 100 crystals, our DFT code's and VASP's mean charges of an element differed by 0.01 e in the median, and by about 0.3 e at most, in perchlorates, where our DFT code's match a calculation with all the electrons."}, "notes": ["A Bader charge is not an oxidation state: in a salt it's usually smaller, and in an alloy it also counts how the atoms share the space.", "Our own script averages the atoms' charges, and gives any maximum of the density on a bond between two like atoms of a non-metal or metalloid to those atoms.", "The values leave out spin–orbit coupling.", "The remaining notes are on the crystal's structure and ground state.", "The gap in r²SCAN is typically 20 to 30% too narrow, by our tests."], "values": {"mean_charges_e": {"Th": 2.37, "H": -0.59, "S": -1.19}, "mean_basin_volumes_Å3": {"Th": 19.3, "H": 6.9, "S": 24.3}}, "structure": {"origin_choice": 2, "cell": {"a": 3.93, "b": 5.547, "c": 5.259}, "sites": [["Th", "2a", 0.25, 0.25, 0.2052], ["H", "4e", 0.25, 0.5487, 0.8989], ["S", "2b", 0.25, 0.75, 0.3951]], "relaxed_in": "r²SCAN", "starting_structure": "a calculated one from the Alexandria database"}, "ground_state": {"method": "r²SCAN", "program": "our DFT code", "energy_above_hull_meV_per_atom": 0, "magnetic_order": "none"}, "run_times": {"this_property": ["Our DFT code, r²SCAN single point with Bader charges (8 atoms, 350 k-points): 17 s on 4 vCPUs (Intel Xeon)."]}}